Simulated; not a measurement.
{"material": "amorphous Ge₄₀Sb₁₇Te₃₁Se₁₂", "family": "selector and phase-change alloys", "design": {"base": "Ge", "second": "Sb", "second_percent": 17, "third": "Se", "third_percent": 12, "fourth": "Te", "fourth_percent": 31}, "nominal_atomic_percent": {"Ge": 40.0, "Sb": 17.0, "Se": 12.0, "Te": 31.0}, "method": "One cell of this glass, which learned potentials quenched from the melt and DFT then relaxed. One cell's values scatter about the glass's. The melts were cooled under a load, which was chosen to bring six trial glasses near their measured densities. So fast a quench leaves more disorder than a real glass has, and the composition may really crystallise or unmix. VASP then calculated the cells in r²SCAN+rVV10 at one k-point, without spin. A cell counts as relaxed if no force is over 0.15 eV/Å. A learned potential proposes how the ions follow a strain or a field, and directions in which it slides are pinned. That can leave one cell's modulus a fifth too high. The moduli are Voigt's averages, an upper bound. Neighbours are counted within 0.4 Å of the sum of their covalent radii but not across four-membered rings, and their means are over the atoms. The mean bond length averages each kind of bond's median. The formation energy is from the elements' crystals and molecules, whose runs had their own cutoff and k-meshes, with no correction. The electrons' responses are plain r²SCAN's. The spectrum is of independent electrons on a finer mesh, with the empty bands raised by HSE06's shift. Tauc's line is fitted where α is 100,000 to 400,000 per cm. The index is at 1550 nm, from that spectrum alone. The index leaves out the defects' absorption, below the Tauc gap or under 0.25 eV in r²SCAN. A nearly gapless cell's index can be a fifth from the others'.", "check_against_measurements": {"summary": "Against measurements on chalcogenide films and glasses, this method's mean error, and its root-mean-square error in a change, were: density 3% low and 4% (32 cases, and 1 with no value); Young's modulus 14% low and 20% (32 cases); index 7% high and 11% (18 cases); dielectric constant κ 4% high and 24% (8 cases, and 2 with no value); Tauc gap 22% low and 29% (27 cases). Over amorphous materials of all sorts, they were 1% high and 2% for 50 bond lengths, and 1% high and 13% for 53 coordination numbers. Between like materials the Tauc gap did no better than predicting no change. There were too few cases to judge dielectric constant κ. No formation energy or thermal conductivity was compared.", "properties": {"density": {"bar": "met", "least_change_taken_as_resolved": "10%"}, "Young's modulus": {"bar": "missed, with an error in a change of 20%, against a bar of 13% and 44% for predicting no change", "least_change_taken_as_resolved": "22%"}, "refractive index": {"bar": "missed, with an error in a change of 11%, against a bar of 3.5% and 22% for predicting no change", "least_change_taken_as_resolved": "13%"}, "mean bond length": {"bar": "missed, with an error in a change of 2.7% among films, against a bar of 2% and 22% for predicting no change", "least_change_taken_as_resolved": "4%"}, "mean coordination number": {"bar": "missed, with an error in a change of 13% (15% among films), against a bar of 10% and 69% for predicting no change", "least_change_taken_as_resolved": "17%"}}, "failed": {"Tauc gap, between like materials": "an error in a change of 29%, against a bar of 9% and 24% for predicting no change"}}, "atoms_in_the_cell": {"Ge": 39, "Sb": 16, "Se": 12, "Te": 30}, "density_g_per_cm3": 5.482, "youngs_modulus_gpa": 26.82, "mean_coordination": 3.01, "mean_bond_length_angstrom": 2.677, "formation_energy_ev_per_atom": 0.032, "bulk_modulus_gpa": 21.436, "shear_modulus_gpa": 10.383, "failures": [], "structure_from_the_learned_potential": {"cubic_cell_side_angstrom": 14.206, "positions_angstrom": {"Ge": [[2.63, 11.525, 8.922], [0.731, 4.689, 12.452], [3.1, 2.804, 5.905], [2.047, 6.719, 6.155], [7.143, 9.246, 8.483], [8.379, 10.268, 4.083], [9.881, 3.903, 5.882], [3.7, 13.958, 0.792], [7.625, 6.782, 5.847], [6.056, 3.263, 11.839], [2.009, 2.665, 1.888], [1.301, 11.033, 6.915], [12.274, 3.629, 9.736], [0.341, 7.142, 1.836], [11.256, 0.789, 12.132], [7.667, 0.942, 0.676], [6.702, 11.49, 9.524], [0.846, 10.861, 2.74], [5.529, 1.618, 3.432], [6.315, 11.54, 11.969], [3.947, 5.861, 0.888], [3.484, 7.3, 4.268], [5.671, 8.238, 4.999], [3.026, 4.571, 9.564], [11.208, 6.274, 12.302], [9.265, 14.035, 3.671], [8.97, 8.72, 14.027], [2.173, 2.593, 12.59], [0.799, 4.667, 2.863], [13.077, 12.98, 9.821], [13.122, 7.906, 12.714], [5.651, 3.244, 6.578], [1.302, 4.48, 5.357], [11.243, 10.712, 11.273], [3.188, 2.053, 9.913], [11.86, 10.907, 5.697], [8.963, 13.967, 11.67], [7.032, 1.032, 12.503], [11.168, 12.353, 3.759]], "Sb": [[9.58, 3.743, 0.2], [11.994, 12.485, 13.121], [5.012, 8.261, 10.303], [4.793, 13.034, 8.502], [13.534, 9.572, 10.627], [5.577, 12.395, 5.77], [0.446, 11.303, 12.744], [13.182, 1.772, 4.687], [7.009, 7.15, 13.027], [8.277, 6.273, 8.507], [0.299, 8.52, 7.244], [11.09, 7.017, 8.283], [13.451, 3.69, 6.862], [9.99, 9.57, 7.284], [8.529, 13.356, 9.118], [11.806, 5.744, 5.687]], "Se": [[11.937, 1.067, 9.706], [1.032, 6.906, 13.515], [7.356, 3.188, 1.47], [9.921, 10.771, 2.386], [9.415, 8.192, 4.897], [5.248, 9.701, 6.864], [6.307, 6.423, 1.144], [6.417, 0.986, 5.664], [2.531, 8.28, 2.301], [10.573, 11.691, 9.137], [6.293, 9.69, 3.19], [8.301, 11.887, 5.845]], "Te": [[13.333, 13.06, 2.514], [4.326, 5.753, 11.538], [9.593, 8.704, 11.389], [12.496, 3.738, 12.665], [4.118, 6.065, 7.649], [4.229, 4.947, 3.473], [7.863, 4.643, 4.388], [4.091, 3.088, 0.237], [9.116, 3.534, 8.339], [13.303, 8.968, 4.654], [12.529, 3.673, 2.736], [2.365, 9.078, 9.86], [1.522, 13.213, 10.639], [12.987, 9.567, 0.538], [4.992, 9.51, 12.911], [10.46, 6.535, 0.706], [2.883, 11.478, 0.912], [2.802, 1.003, 3.853], [1.875, 1.289, 7.682], [8.416, 4.536, 11.868], [10.547, 1.317, 5.602], [4.849, 13.732, 12.378], [5.816, 2.272, 9.262], [13.479, 12.7, 6.898], [6.191, 13.512, 2.15], [0.717, 1.136, 0.14], [0.537, 5.44, 9.921], [2.668, 11.36, 4.786], [10.205, 0.611, 1.203], [8.45, 11.951, 13.346]]}}, "structure_relaxed_by_dft": {"cubic_cell_side_angstrom": 14.252, "positions_angstrom": {"Ge": [[2.637, 11.491, 9.029], [0.949, 4.719, 12.419], [3.078, 2.751, 5.992], [2.028, 6.732, 6.156], [7.118, 9.276, 8.566], [8.35, 10.317, 4.049], [9.867, 3.939, 5.852], [3.921, 14.071, 0.757], [7.588, 6.839, 5.773], [6.01, 3.244, 11.866], [2.001, 2.624, 1.963], [1.248, 11.012, 7.041], [12.405, 3.75, 9.948], [0.319, 7.042, 1.809], [11.461, 0.785, 12.216], [7.847, 0.961, 0.645], [6.705, 11.559, 9.6], [0.895, 10.729, 2.782], [5.637, 1.656, 3.509], [6.266, 11.648, 12.068], [3.955, 5.887, 0.914], [3.432, 7.313, 4.238], [5.631, 8.265, 4.945], [3.016, 4.671, 9.507], [11.282, 6.282, 12.303], [9.326, 14.112, 3.65], [9.021, 8.733, 13.954], [2.137, 2.413, 12.699], [0.824, 4.659, 2.904], [13.141, 13.072, 9.931], [13.185, 7.876, 12.838], [5.678, 3.213, 6.637], [1.296, 4.471, 5.395], [11.266, 10.659, 11.235], [3.158, 2.169, 9.928], [11.869, 10.919, 5.697], [9.147, 13.974, 11.73], [7.274, 1.138, 12.493], [11.176, 12.369, 3.772]], "Sb": [[9.566, 3.759, 0.035], [12.106, 12.442, 13.07], [5.19, 8.357, 10.596], [4.762, 13.045, 8.468], [13.642, 9.476, 10.708], [5.503, 12.229, 5.754], [0.488, 11.185, 12.834], [13.234, 1.827, 4.691], [6.914, 7.219, 13.115], [8.254, 6.313, 8.439], [0.207, 8.505, 7.166], [11.067, 7.009, 8.274], [13.441, 3.737, 6.886], [9.967, 9.555, 7.247], [8.632, 13.347, 9.188], [11.798, 5.78, 5.652]], "Se": [[12.206, 1.164, 9.808], [1.104, 6.924, 13.568], [7.458, 3.213, 1.447], [9.887, 10.827, 2.351], [9.388, 8.226, 4.817], [5.249, 9.715, 6.875], [6.324, 6.442, 1.198], [6.453, 0.968, 5.722], [2.478, 8.268, 2.267], [10.678, 11.695, 9.057], [6.233, 9.768, 3.174], [8.282, 11.938, 5.805]], "Te": [[13.39, 12.884, 2.535], [4.221, 5.843, 11.564], [9.433, 8.782, 11.284], [12.699, 3.918, 12.815], [4.141, 6.145, 7.597], [4.223, 4.95, 3.472], [7.838, 4.682, 4.344], [4.067, 3.075, 0.25], [9.024, 3.579, 8.284], [13.377, 9.078, 4.529], [12.536, 3.782, 2.781], [2.496, 8.972, 9.795], [1.557, 13.138, 10.835], [12.978, 9.494, 0.635], [4.593, 9.893, 13.036], [10.436, 6.46, 0.664], [3.164, 11.545, 1.058], [2.945, 0.972, 3.933], [1.746, 1.319, 7.794], [8.23, 4.804, 11.887], [10.593, 1.351, 5.601], [5.01, 13.964, 12.408], [5.828, 2.206, 9.297], [13.484, 12.712, 6.905], [6.299, 13.626, 2.107], [0.577, 1.167, 0.295], [0.468, 5.491, 9.904], [2.611, 11.354, 4.886], [10.382, 0.641, 1.236], [8.466, 12.012, 13.411]]}}, "run_times": ["melt and quench on a learned NEP in LAMMPS, and an anneal on PET-MAD-S 1.6, 6 runs (97 to 103 atoms): 1,015 to 1,558 s each on 4 vCPUs (AMD EPYC).", "r²SCAN+rVV10 relaxation in VASP, 6 runs (97 to 103 atoms): 724 to 2,018 s each on 16 vCPUs (AMD EPYC, Intel Xeon).", "r²SCAN response to a field in VASP, 4 runs (97 to 103 atoms): 2,667 to 3,986 s each on 16 vCPUs (AMD EPYC).", "r²SCAN+rVV10 force constants in VASP, 4 runs (97 to 103 atoms): 405 to 701 s each on 16 vCPUs (AMD EPYC, Intel Xeon).", "r²SCAN+rVV10 elastic constants in VASP, 6 runs (97 to 103 atoms): 815 to 1,511 s each on 16 vCPUs (AMD EPYC, Intel Xeon).", "HSE06 levels in VASP, 4 runs (97 to 103 atoms): 213 to 233 s each on 16 vCPUs (AMD EPYC, Intel Xeon).", "r²SCAN optical spectrum in VASP, 4 runs (97 to 103 atoms): 467 to 685 s each on 16 vCPUs (AMD EPYC)."]}